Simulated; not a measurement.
{"formula": "ScWRh6", "space_group": "P4/mmm", "property": "plasma frequency and Fermi velocity", "method": {"name": "r²SCAN", "program": "The DFT code and BoltzTraP2 26.3.1", "known_error": "In our tests on 28 metals, its plasma frequencies missed the measured ones by 13% in the median and were mostly too high, most of all in the magnets Fe and FeSn, at 1.7 and 2.6 times the measured."}, "notes": ["BoltzTraP2 interpolated the bands from 7623 irreducible k-points. The sums over the Fermi surface are at 300 K, without spin–orbit coupling. The plasma frequency is Drude's, unscreened. All electrons are taken to have one mean free path λ, which isn't calculated. Correlations that make electrons heavier are left out."], "structure": {"cell": {"a": 5.463, "c": 3.855}, "sites": [["Sc", "1a", 0, 0, 0], ["W", "1c", 0.5, 0.5, 0], ["Rh", "2f", 0, 0.5, 0], ["Rh", "4k", 0.2577, 0.2577, 0.5]], "relaxed_in": "r²SCAN", "starting_structure": "a calculated one from the Alexandria database"}, "values": {"plasma_frequency_eV": 5.37, "rms_fermi_velocity_1e5_m_per_s": 5.29, "resistivity_times_mean_free_path_1e-16_ohm_m2": 9.7, "lowest_plasma_frequency_eV": 5.11, "highest_plasma_frequency_eV": 5.5, "resistivity_times_mean_free_path_along_best_axis_1e-16_ohm_m2": 9.37, "resistivity_times_mean_free_path_along_worst_axis_1e-16_ohm_m2": 10.4}, "ground_state": {"method": "r²SCAN", "program": "dft", "energy_above_hull_meV_per_atom": 0, "magnetic_order": "none"}, "notes_on_the_results": {"notes": ["The plasma frequency is 5.50 eV in the ab plane and 5.11 along c, with a root mean square of 5.37. On their own k-mesh, these sums have 0.57 states per eV and atom at the Fermi level.", "The resistivity times λ is 9.37 × 10⁻¹⁶ Ω m² in the ab plane and 10.4 along c, with a harmonic mean of 9.70."]}, "run_times": {"this_property": ["r²SCAN single point with band energies, 2 runs (8 atoms, 350 k-points): 9 s (bands at 74 k-points) and 16 s (bands at 180 k-points) on 4 vCPUs (AMD EPYC).", "r²SCAN single point with band energies, 17 runs (8 atoms, 350 k-points): from 8 s (bands at 320 k-points) to 18 s (bands at 1,089 k-points) on 16 vCPUs (AMD EPYC), summing to 3.9 min.", "BoltzTraP2, band interpolation and Boltzmann transport, 5 runs (8 atoms, 7 bands): from 5 s (74 irreducible k-points) to 68 s (2,795 irreducible k-points) on 4 vCPUs (AMD EPYC), summing to 1.7 min.", "BoltzTraP2, band interpolation and Boltzmann transport (8 atoms, 7 bands, 7,623 irreducible k-points): 4.1 min on 32 vCPUs (Intel Xeon).", "Together these used 3.4 vCPU-hours."]}}